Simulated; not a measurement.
{"formula": "Hg2BeTe3", "space_group": "Cmc2_1", "property": "quasiparticle band gap", "method": {"name": "G₀W₀ from r²SCAN, without phonons or spin–orbit coupling, but for the values that name the coupling", "program": "dft", "known_error": "In our tests on 16 semiconductors with heavy atoms, none an oxide, G₀W₀ from r²SCAN missed the measured band gap by 0.2 eV on average without spin–orbit coupling, and by 0.13 with it."}, "notes": ["For the gap with spin–orbit coupling, each band edge is moved as the coupling moves it in r²SCAN.", "The DFT code gives the quasiparticle levels, and our own scripts extrapolate them in plane waves and k-points and interpolate them onto a denser mesh of k-points."], "values": {"band_gap_eV": 1.35, "gap_type": "direct", "valence_top_at": "Γ", "conduction_bottom_at": "Γ", "least_direct_gap_eV": 1.35, "numerical_error_eV": 0.07, "quasiparticle_weight_at_valence_top": 0.76, "quasiparticle_weight_at_conduction_bottom": 0.78, "gap_between_the_same_states_in_r²SCAN_eV": 0.83, "gap_between_the_same_states_with_bare_exchange_eV": 5.9, "band_gap_with_spin_orbit_eV": 1.1, "least_direct_gap_with_spin_orbit_eV": 1.1}, "structure": {"cell": {"a": 13.102, "b": 7.596, "c": 7.195}, "sites": [["Hg", "8b", 0.1584, 0.1696, 0], ["Be", "4a", 0, 0.3459, 0.494], ["Te", "4a", 0, 0.3686, 0.8377], ["Te", "8b", 0.1506, 0.1866, 0.391]], "relaxed_in": "r²SCAN+rVV10", "starting_structure": "a calculated one from the Open Quantum Materials Database"}, "ground_state": {"method": "r²SCAN+rVV10", "program": "dft", "energy_above_hull_meV_per_atom": 13, "band_gap_eV": 0.81, "band_gap_with_spin_orbit_eV": 0.56, "magnetic_order": "none"}, "notes_on_the_results": {"notes": ["G₀W₀ starts from r²SCAN without rVV10, whose gap on this structure is 0.83 eV.", "On 27 k-points, with the screening and the empty bands cut off at 100 eV, G₀W₀'s gap is an unconverged 1.26 eV. Extrapolating the mesh, from 8 and 27 points, changes that by +0.06 eV. Extrapolating the basis, by runs with harder PAW files and cutoffs of up to 260 eV on a coarser mesh, and by a remainder that is fitted to higher cutoffs in small cells, changes it by +0.03 eV. The numerical error is about ±0.07 eV, mostly from the basis."]}, "run_times": {"this_property": ["G₀W₀@r²SCAN quasiparticle energies with their ground state, 4 runs (12 atoms): from 10 s (2 k-points, 903 bands, 100 eV screening cutoff) to 53 s (2 k-points, 1,815 bands, 165 eV screening cutoff) on 4 vCPUs (AMD EPYC), summing to 2.1 min.", "G₀W₀@r²SCAN quasiparticle energies with their ground state, 2 runs (12 atoms): 31 s (3×3×3 k-mesh, 903 bands, 100 eV screening cutoff) and 54 s (2 k-points, 3,500 bands, 260 eV screening cutoff) on 16 vCPUs (AMD EPYC).", "r²SCAN+rVV10 single point with band energies (12 atoms, 72 k-points, bands at 8 k-points): 20 s on 4 vCPUs (AMD EPYC 9R45).", "r²SCAN single point, 2 runs (12 atoms): 13 s (36 k-points) and 36 s (120 k-points) on 4 vCPUs (AMD EPYC).", "r²SCAN single point with band energies (12 atoms, 72 k-points, bands at 76 k-points): 22 s on 16 vCPUs (Intel Xeon).", "r²SCAN single point with band energies (12 atoms, 72 k-points, bands at 4 k-points): 22 s on 4 vCPUs (AMD EPYC).", "r²SCAN+SOC single point with band energies (12 atoms, 48 k-points, with a search for the band edges over many further k-points): 20 s on 16 vCPUs (AMD EPYC).", "Together these used 48 vCPU-minutes."]}}